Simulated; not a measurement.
{"material": "amorphous Si₃₀Te₇₀ oxide", "nominal_atomic_percent": {"O": 66.67, "Si": 10.0, "Te": 23.33}, "how_its_cells_were_made": "The learned potential PET-MAD-S 1.6 cooled 6 melts of about 100 atoms (starting temperature 3200 to 3800 K) at 70 to 84 K/ps, with its pressure corrected to DFT's, to 45% of their starting temperature, and then to 300 K in a few ps. VASP, in r²SCAN+rVV10 without spin, then relaxed each glass's atoms and volume at 0 K. Springs kept the hot anions from pairing. So fast a quench leaves more disorder than a real glass has, and the composition may really crystallise or unmix.", "cells": 6, "density": {"method": "The volume that VASP's r²SCAN+rVV10 gave after the learned potential's quench.", "known_error": "It was 4% from the measured density (root mean square) in 45 oxide glasses and dense films.", "g_per_cm3": 4.76}, "thermal_conductivity": {"method": "Calculated by the harmonic theory of Allen and Feldman, in r²SCAN+rVV10 without spin, by our plane-wave PAW DFT code. That relaxed each cell's atoms again at its volume, to 0.003 eV/Å, and found its force constants by perturbation theory, at 500 eV and Γ. They were interpolated to 4×4×4 wavevectors, with the long-ranged forces of the Born charges. A mode's diffusivity sums its couplings to the others by the heat flux, and we gave that sum's delta function a Gaussian's standard deviation of 1 to 1.1 meV, which is four spacings of the lower half of the modes. The modes have Bose–Einstein statistics, and the structure is frozen at every temperature. Anharmonicity, the long free paths of sound waves, any electrons' heat and a film's interfaces are left out.", "known_error": "It usually reads low, and it failed its check on films. For about 55 bulk oxide glasses at room temperature, it gave a median 0.8 of the measured value, and 0.65 to 1.1 for eight in ten. About a quarter of those were measured as diffusivities, which we multiplied by our own heat capacities. For 19 oxide and nitride films the median was 0.8 too, but that range was 0.5 to 1.6, and it predicted the changes between one laboratory's films no better than assuming none. In–Zn and In–Ga–Zn oxides read 0.45 to 0.75, and no oxide of Hf or Zr could be checked. Other temperatures are nearly unchecked, and the cold values can be much lower still, as Si₃N₄'s was at 100 K.", "numerical_tests": "In tests on three to fourteen oxide cells each, other k-points, a higher cutoff or HSE06 moved the value at 300 K by under 2%. Twice the atoms moved Al₂O₃'s by 2%, and SiO₂'s by −1 ± 8%. VASP's force constants, with our own sum, agreed within 3% in two cells.", "cautions": ["Some of these results are doubtful; see the notes after them."], "at_300_k_w_per_m_k": 0.534, "its_standard_error_over_the_cells": 0.008, "by_cell_at_300_k_w_per_m_k": {"1": 0.545, "2": 0.527, "3": 0.539, "4": 0.503, "5": 0.528, "6": 0.56}, "thermal_diffusivity_at_300_k_mm2_per_s": 0.267, "by_temperature_w_per_m_k": {"100 K": 0.312, "150 K": 0.401, "200 K": 0.46, "250 K": 0.503, "300 K": 0.534, "400 K": 0.575, "500 K": 0.599, "600 K": 0.614}, "notes_on_the_results": {"cautions": ["In cells 2 and 3, some interpolated modes away from Γ are imaginary, and are left out."]}}, "minimum_thermal_conductivity": {"method": "Cahill and Pohl's formula, for comparison, with the speeds of sound from Voigt's averages of VASP's r²SCAN+rVV10 elastic constants. For those a learned potential proposed how the ions follow a strain.", "known_error": "For about 75 oxides and nitrides, the value at 300 K was a median 1.0 times the measured one, and 0.7 to 1.6 for eight in ten. Such cells' Young's moduli average about a fifth under the measured ones, so the speeds are probably a tenth low.", "longitudinal_and_transverse_speeds_km_per_s": [3.54, 2.07], "at_300_k_w_per_m_k": 0.66, "at_high_temperature_w_per_m_k": 0.7}, "thermodynamics": {"method": "Our harmonic sums over the same r²SCAN+rVV10 modes of our DFT code, at constant volume.", "known_error": "They weren't checked against measurements. They leave out anharmonicity, expansion, the glass transition and the configurational entropy.", "heat_capacity_j_per_g_k": {"100 K": 0.194, "150 K": 0.274, "200 K": 0.335, "250 K": 0.383, "300 K": 0.42, "400 K": 0.47, "500 K": 0.501, "600 K": 0.521}, "vibrational_entropy_at_300_k_j_per_k_and_mole_of_atoms": 21.1, "zero_point_energy_mev_per_atom": 73.8}, "vibrations": {"method": "Our sums over the same harmonic r²SCAN+rVV10 modes and Allen–Feldman diffusivities of our DFT code, with the cells pooled. A participation ratio is 1 where all atoms share a mode's energy equally.", "known_error": "They weren't checked against measurements. In four cells of various glasses, VASP's wavenumbers agreed within about 5 cm⁻¹ (root mean square). So small a cell describes the lowest band poorly, and overstates a localised mode's participation ratio.", "columns": ["per cent of the modes", "their mean diffusivity in mm²/s", "per cent of the conductivity at 300 K", "their mean participation ratio at Γ", "per cent of the infrared intensity at Γ, by the Born charges of every cell"], "by_wavenumber_per_cm": {"0 to 100": [13.2, 0.455, 30.8, 0.28, 1.8], "100 to 200": [17.8, 0.287, 25.2, 0.38, 5.0], "200 to 300": [15.7, 0.257, 18.4, 0.39, 10.7], "300 to 400": [12.4, 0.225, 11.5, 0.32, 11.2], "400 to 500": [9.6, 0.15, 5.2, 0.21, 8.5], "500 to 600": [7.6, 0.106, 2.4, 0.15, 10.1], "600 to 700": [6.6, 0.201, 3.2, 0.14, 13.9], "700 to 800": [5.6, 0.146, 1.6, 0.11, 7.9], "800 to 900": [3.2, 0.094, 0.4, 0.08, 9.0], "900 to 1000": [5.1, 0.174, 1.0, 0.11, 13.7], "1000 to 1100": [2.5, 0.133, 0.3, 0.06, 6.6], "1100 to 1200": [0.7, 0.031, 0.0, 0.02, 1.5], "1200 to 1300": [0.1, 0.013, 0.0, 0.02, 0.2]}}, "dielectric_response": {"method": "Perturbation theory in r²SCAN+rVV10 by our DFT code, on a shifted 2×2×2 mesh, with the ions' part from the harmonic modes at Γ. One soft mode can dominate that part in a cell, so these are medians over every cell.", "known_error": "These weren't themselves checked against measurements. In 356 oxide cells both constants were a median 2% above those of a method in VASP, whose static constant erred by about 25% against measured oxides. That one was 1.6 to 1.8 times too high for five of nine films with much La or Zr, and only 0.4 to 0.6 of the four highest measured constants, those of Nb₂O₅, SrTa₂O₆, LaLuO₃ and a bismuth borate.", "electronic_dielectric_constant": 3.88, "static_dielectric_constant": 17.5, "mean_born_charges_e": {"O": -2.07, "Si": 3.72, "Te": 4.29}}, "run_times": ["r²SCAN+rVV10 relaxation, perturbation theory with a field and Allen–Feldman sums in our DFT code, 6 runs (99 to 102 atoms): 615 to 659 s each on 16 vCPUs (AMD EPYC)."]}